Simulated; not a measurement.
{"formula": "Ca2MgNi2", "space_group": "C2/c", "property": "orbital make-up of the electronic states", "method": {"name": "r²SCAN, with Löwdin's projections of the states", "program": "our DFT code", "known_error": "In our tests on 61 crystals, our DFT code and VASP agreed within 0.05 eV on a centre and 1 point on a share nine times in ten, but another choice of orbitals often changes a share by 10 to 60% of itself, and typically moves a centre by 0.1 eV, or by 0.3 for an early metal's d and 0.7 for a metal's p."}, "notes": ["Our DFT code projects the states on free atoms' orbitals, made orthogonal by Löwdin's method, and our own script averages over energy, so counts and shares are approximate.", "A shell's centre is the mean energy of the middle 80% of its filled states, over all its element's atoms, and its marks are the means around their 10% and 90% points. Its count includes its share of the bonds, so a formally empty shell has one too.", "Energies are from the Fermi level, and states are counted down to −12 eV. A shell may have gaps between its marks, so its centre is a mean and needn't be a level. Weight in a distant band can pull a mark far out, and the centre too.", "Densities of states are of both spins, and are converged to about 5%, except beside narrow peaks and in dips. Those at the Fermi level are averaged over about 0.1 eV, so beside a steep edge they take in its tail.", "The empty d shell of Ca is projected on for the shares, and not for the counts.", "The d shell of Ca is wide enough to take in part of the neighbours' states, so its weight at the Fermi level can be too high."], "caution": "Some of these results are doubtful; see the notes after them.", "structure": {"cell": {"a": 9.871, "b": 5.695, "c": 7.697, "beta": 103}, "sites": [["Ca", "8f", 0.1484, 0.1382, 0.1466], ["Mg", "4e", 0, 0.6099, 0.25], ["Ni", "8f", 0.1481, 0.3474, 0.5044]], "relaxed_in": "r²SCAN", "starting_structure": "a calculated one from the Alexandria database"}, "values": {"filled_shells": {"Ni 3d": {"electrons_per_atom": 9.1, "centre_eV": -1.48, "lower_mark_eV": -2.2, "upper_mark_eV": -0.8}}, "states_at_the_fermi_level_per_eV_per_atom": 0.45, "mean_states_per_eV_per_atom_in_ranges_from_the_fermi_level": {"−1.5 to 0 eV": 1.62, "−0.3 to 0 eV": 0.45, "0 to 0.3 eV": 0.41, "0 to 1.5 eV": 0.61}, "shares_at_the_fermi_level_percent": {"Ni 3d": 33, "Ca 3d": 24, "the rest": 43}, "states_at_the_fermi_level_per_eV_per_atom_of_its_element": {"Ca 3d": 0.27, "Ni 3d": 0.37}}, "ground_state": {"method": "r²SCAN", "program": "our DFT code", "energy_above_hull_meV_per_atom": 37, "magnetic_order": "none"}, "notes_on_the_results": {"notes": ["Within 1.5 eV of the Fermi level the density of states, per eV and atom and averaged over about 0.1 eV, is highest (4.07) at −1.15 eV. It stays above half of that from −1.68 to −0.93 eV, which reaches beyond those 1.5 eV. Within 1.5 eV of the Fermi level it is lowest (0.39) at +0.15 eV.", "The rest of the states lies in shells that aren't named, such as most elements' outer s, or in no orbital, as between the atoms. At the Fermi level it is so large that the named shells are a poor description. Most metals' empty p shells aren't projected on, so their neighbours' counts and shares take in part of that weight."]}, "run_times": {"this_property": ["Our DFT code, r²SCAN single point with density of states, 2 runs (10 atoms, 320 k-points, 1,764-point k-mesh for the density of states): 63 s each on 16 vCPUs (Intel Xeon).", "Of these, the runs added for the analysis of the shells (methods run: r²SCAN) used 17 vCPU-minutes.", "Of these, the runs added for the analysis of the Fermi level (methods run: r²SCAN) used 17 vCPU-minutes.", "A calculation may also rest on runs that weren't added for it."]}}